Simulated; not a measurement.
{"formula": "CoPt5Sb", "space_group": "P4/mmm", "property": "electric field gradients and quadrupole couplings", "method": {"name": "r²SCAN", "program": "dft", "known_error": "These runs use the DFT code's usual PAW data, as the ground state did."}, "notes": ["The gradients are for atoms at rest. Vzz is the tensor's principal value of largest size. A coupling is the size of eQVzz/h, for the isotope's tabulated quadrupole moment Q (Stone, IAEA, INDC(NDS)-0833, 2021). A site's number counts its element's sites in the structure's order.", "Spin–orbit coupling is left out, which can move the gradients at and beside Pt and Sb. In our tests it moved some heavy elements' by next to nothing, and Bi's in Bi₂Se₃ by over half.", "The gradients are those of the magnetic state, whose order, uneven filling of the orbitals or slight distortion can give a site a gradient or an asymmetry that the structure's symmetry forbids. Where it makes a site's atoms differ, the largest is given. An NQR line leaves out the hyperfine field of that order, which would split it.", "The remaining notes are on the crystal's structure and ground state.", "r²SCAN puts the magnetic metals Cr, Fe and Co too low in energy beside many of their compounds, so one that has been made can seem unstable, most of all where that element is among its competing phases.", "r²SCAN can give a metal moments that are too large, or that the real one lacks, and can choose the wrong order."], "caution": "Some of these results are doubtful; see the notes after them.", "values": {"sites": {"Co": {"Vzz_1e21_V_per_m2": 0.79, "asymmetry": 0.22, "isotope": "59Co", "quadrupole_coupling_size_MHz": 8.02, "highest_NQR_line_MHz": 1.71}, "Pt1": {"Vzz_1e21_V_per_m2": -8.59, "asymmetry": 0.04, "Vzz_axis": "along c"}, "Pt2": {"Vzz_1e21_V_per_m2": 10.0, "asymmetry": 0.13, "Vzz_axis": "along c"}, "Sb": {"Vzz_1e21_V_per_m2": -3.76, "asymmetry": 0.07, "isotope": "121Sb", "quadrupole_coupling_size_MHz": 49.4, "highest_NQR_line_MHz": 14.8}}}, "structure": {"cell": {"a": 3.905, "c": 7.613}, "sites": [["Co", "1a", 0, 0, 0], ["Pt", "1c", 0.5, 0.5, 0], ["Pt", "4i", 0, 0.5, 0.2548], ["Sb", "1d", 0.5, 0.5, 0.5]], "relaxed_in": "r²SCAN", "starting_structure": "a calculated one from the Alexandria database"}, "ground_state": {"method": "r²SCAN", "program": "dft", "energy_above_hull_meV_per_atom": 4, "magnetic_order": "antiferromagnetic"}, "notes_on_the_results": {"notes": ["By Löwdin's projections in the DFT code, Pt1's d orbitals hold 9.06 electrons, and dxy + dx²−y² − (dxz + dyz)/2 − dz² is +0.03, with z along the axis of Vzz; Pt2's d orbitals hold 9.06 electrons, and dxy + dx²−y² − (dxz + dyz)/2 − dz² is −0.04, with z along the axis of Vzz. These counts move charge from anions to cations, so they compare only between sites with like neighbours, and to about 0.03 electron. A positive imbalance makes Vzz more positive, but uneven p orbitals, which aren't counted, often outweigh it.", "The gradient at Pt1 and Pt2 is what is left of large parts that cancel.", "At Co and Sb, a coarser mesh of k-points may change the gradient by up to a quarter, or by 0.04 × 10²¹ V/m² where it is small.", "We haven't compared a gradient at Pt1 and Pt2 with measurement, so the known error doesn't cover it."]}, "run_times": {"this_property": ["r²SCAN single point with electric field gradients (14 atoms, 792 k-points, spin-polarised): 3.1 min on 16 vCPUs (Intel Xeon).", "r²SCAN single point with electric field gradients on a coarser k-mesh as a check (14 atoms, 400 k-points, spin-polarised): 88 s on 16 vCPUs (Intel Xeon).", "r²SCAN single point (14 atoms, 400 k-points, spin-polarised): 50 s on 16 vCPUs (AMD EPYC).", "Together these used 87 vCPU-minutes."]}}